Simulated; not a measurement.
{"property": "core-level binding energies and their shifts (XPS)", "surface": "Si₀.₅Ge₀.₅(100)-(2×1), with one H on each dimer atom", "species": "What this step leaves on the surface.", "step": "Ligand exchange on a hydrogen-ended face, on Si₀.₅Ge₀.₅(100)-(2×1), with one H on each dimer atom: ZnEt₂ binds at Si–H and loses Et as C₂H₆", "equation": "Si–H* + ZnEt₂ → Si–ZnEt* + C₂H₆", "notation": "A star marks what is bound to the surface. Et is ethyl.", "molecules": ["ZnEt₂, diethylzinc (DEZ)", "C₂H₆, ethane"], "structure_from": "r²SCAN+rVV10 in our DFT code relaxed it, after a search with a learned potential. In that functional the step's energy is -1.10 eV, where a negative one is downhill. That doesn't show that the step occurs, and the product may have lower forms.", "series": ["Core levels after a step on several surfaces: ZnEt₂ binds at X–H and loses Et as C₂H₆, changing the surface"], "slab": "The slab was cut from the bulk crystal, with 7 atomic layers and an H-capped back. The lowest 2 layers and their H are held. Here its cell has 28 Si, 28 Ge, 28 H, Zn and 2 C in all, on 1.22 nm², which makes 0.82 of the added species per nm². The alloy is one random arrangement, with each layer half Ge and every dimer Si–Ge, whereas Ge gathers at a real face.", "definition": "A binding energy is the energy that takes one electron out of that atom's core shell, with the other electrons relaxed and the nuclei held, as in the main line of an X-ray photoelectron spectrum (XPS). It counts from the clean face's vacuum level, with the substrate's own lines held where they are on the clean face, as spectra are aligned in practice. A measured spectrum counts from the sample's Fermi level, and so lies several eV lower, so it's the distances between the lines here, the substrate's included, that compare with one. A shift is this line less the other, so that a positive one is a higher binding energy. Its initial-state part is the change in the depth of the shell's Kohn–Sham level without a hole, and its final-state part is the rest, which is negative where the hole is better screened. Satellites, multiplets and vibrations are left out.", "method": "Plane-wave PAW DFT in VASP 6.6.1, in r²SCAN, HSE06 and PBEsol, all on that one structure, with a cutoff of 450 eV, real-space projectors, Gaussian smearing of 0.05 eV, a shifted 2×2 mesh, and the Coulomb kernel cut off across the vacuum. The PAW files are Si_GW, Ge_d, H, Zn and C. Each energy is the difference of two self-consistent total energies, with and without the hole (ΔSCF). The hole is spherical and has no spin, and the rest of the core is frozen. The runs have no spin. The electron leaves the slab. Our own classical correction turns the thin slab, with a hole in every cell, into a thick solid with one hole. It treats the hole as a charge in a layered dielectric (after Komsa and Pasquarello, Phys. Rev. Lett. 110, 095505, 2013), whose permittivity is the slab's own answer to a field in r²SCAN. With a hole the bands' fillings are held, with few or no empty bands, so VASP's warnings of too few bands and of their order are expected. The energy is minimised until a step gains under 3 meV, or for at most 16 steps (twice, if those still gain over 30), in PBEsol from the ground state's orbitals, and then in each other functional from the last one's. That aims at the state which grows out of the ground state, though where the hole pulls an empty level down, electrons can drift into it. Ge's 3d shell is in the valence, so a hole in its 3p shell stands in for one in 3d. HSE06 took one point of that mesh, plus r²SCAN's change from there to the whole mesh. Charges are Bader's, from critic2, and count the hole's own. They're only a rough guide to a shift, since a hole makes its atom's basin swell, and the border between two atoms of one element moves easily. So a species' gain of Bader electrons overstates what the hole draws from the slab, most of all where its atom is bonded to the surface. A bond here is a distance within about 0.4 Å of the sum of two covalent radii.", "scale": "The calculation gives only differences, so each functional is made to match one measured line of each element, which no shift depends on: Zn 2p3/2 at 1021.8 eV from the Fermi level in zinc (as given by the X-Ray Data Booklet), with HSE06 made to match r²SCAN on ZnMe2 gas instead; C 1s at 290.84 eV in CH4 gas (as given by Wang and Chong, 2025); Si 2p3/2 at 107.1 eV in SiH4 gas (our estimate from the 107.3 eV that Ozaki et al., 2016 give for Si 2p, which we take for the doublet's centre); Ge 3d5/2 at 36.85 eV in GeH4 gas (our estimate from the unresolved doublet's 36.9 eV in Perry and Jolly, 1973, on a later calibration). ", "known_errors": "Our lab check was on bare and ended faces of Si, Ge, diamond and SiC, small organic molecules on Si and Ge, and bare III–V faces. r²SCAN missed 31 measured shifts between two lines of one element in one sample by 0.12 eV on average, or 25% of their mean size (HSE06 by 0.12 eV and PBEsol by 0.14 eV), and by 0.6 at most, and had the right sign in 24 of the 25 of 0.2 eV or more. It missed 6 distances between lines of unlike elements by 0.17 eV on average, or 0.06% (HSE06 by 0.16 eV and PBEsol by 0.24 eV), and by 0.3 at most. In a change of those from one species or surface to another it missed by 0.23 eV, or 25% of the changes' mean size. That met our own marks. It had no case like this one, with such a species on this sort of substrate, so these values' errors may be larger. The scale of Zn is set in a metallic crystal, and carries over to other materials less well. On such scales r²SCAN's binding energies of gases were off from measurements by -0.1 to +0.1 eV for Sn, -1.2 to -0.3 eV for Ti, -1.1 to -0.3 eV for Cr, +0.3 to +0.4 eV for Fe and +0.2 to +0.9 eV for Co (at most 0.3%), and no other element was tested. A distance between such a line and another element's has that error too, and shifts between like compounds should be surer. On the molecules by which we chose the PAW files, r²SCAN's shifts differed on average from those of all-electron PySCF, whose whole core relaxes, by 0.14 eV for Zn (6%; 3 molecules; 0.29 eV in the final-state part alone), 0.05 eV for C (1%; 10 molecules; 0.03 eV in the final-state part alone), 0.18 eV for Si (7%; 6 molecules; 0.11 eV in the final-state part alone) and 0.04 eV for Ge (1%; 5 molecules; 0.10 eV in the final-state part alone). In tests on a few insulators and semiconductors, a line moved by 0.03 eV on average and 0.16 at most with the holes twice as far apart, at the same coverage (21 holes, in PBEsol); by 0.03 eV on average and 0.10 at most with a thicker slab (9 holes, in PBEsol); by 0.01 eV on average and 0.08 at most with a finer k-mesh (15 holes, in PBEsol); by 0.03 eV on average and 0.13 at most with a cutoff of 600 eV and exact projectors (9 holes, in r²SCAN). Between our thin slabs of one compound, the distance of the substrate's own lines from each other varies by up to about 0.4 eV (0.7 in SrTiO₃). No shift of a surface species from a free molecule was checked against measurements, and such a one also has the error of the face's vacuum level. The lines are for this coverage, and include the field of the species in the other cells. In three PBEsol tests outside metals, a quarter of the coverage moved a line by 0.14 to 0.37 eV, or 14 to 27% of the species' change to the vacuum level. A line also depends on its structure: bonds 0.02 Å shorter moved one molecule's Hf 4f by 0.22 eV.", "substrate": {"about": "Its own lines are of a hole on one atom near the clean slab's middle, which is only 4 Å under its outermost atoms, moved by their initial-state shifts to the mean of that element's atoms there.", "binding_energy_eV": {"Si 2p3/2": {"r²SCAN": 103.95, "HSE06": 104.0, "PBEsol": 104.08}, "Ge 3d5/2": {"r²SCAN": 33.63, "HSE06": 33.68, "PBEsol": 33.69}}, "standard_deviation_of_those_atoms'_levels_in_r²SCAN_eV": {"Si": 0.18, "Ge": 0.12}, "electronic_permittivity_in_the_slab's_middle_in_r²SCAN": 12.6, "change_of_the_vacuum_level_from_the_clean_face's_in_r²SCAN_eV": -0.15}, "lines": [{"line": "Zn 2p3/2", "atom": "Zn1", "which_is": "Zn in C2H5Zn, bonded to C, and to Si of the surface", "atoms_like_it_with_itself": 1, "bond_lengths_ang": {"C": [1.94], "surface Si": [2.33]}, "height_over_the_clean_face's_outermost_heavy_atom_ang": 2.0, "binding_energy_eV": {"r²SCAN": 1027.08, "HSE06": 1027.11, "PBEsol": 1026.97}, "shifts": [{"from": "free ZnEt2's Zn bonded to 2 C", "eV": {"r²SCAN": -1.34, "HSE06": -1.3, "PBEsol": -1.4}, "initial-state_part_in_r²SCAN_eV": 0.69, "final-state_part_in_r²SCAN_eV": -2.03}], "in_r²SCAN": {"bader_charge_without_and_with_the_hole_e": [0.49, 0.8], "species'_gain_of_bader_electrons_with_the_hole": 0.55, "correction_for_the_hole's_images_already_included_eV": 2.67}}, {"line": "C 1s", "atom": "C2", "which_is": "C in C2H5Zn, bonded to 2 H, C and Zn", "atoms_like_it_with_itself": 1, "bond_lengths_ang": {"H": [1.09, 1.1], "C": [1.53], "Zn": [1.94]}, "height_over_the_clean_face's_outermost_heavy_atom_ang": 3.6, "binding_energy_eV": {"r²SCAN": 288.36, "HSE06": 288.37, "PBEsol": 288.5}, "shifts": [{"from": "free ZnEt2's C bonded to 2 H, C and Zn", "eV": {"r²SCAN": -1.09, "HSE06": -1.09, "PBEsol": -1.11}, "initial-state_part_in_r²SCAN_eV": 0.43, "final-state_part_in_r²SCAN_eV": -1.52}], "in_r²SCAN": {"bader_charge_without_and_with_the_hole_e": [-0.29, -1.15], "species'_gain_of_bader_electrons_with_the_hole": 0.44, "correction_for_the_hole's_images_already_included_eV": 3.04}}, {"line": "C 1s", "atom": "C3", "which_is": "C in C2H5Zn, bonded to 3 H and C", "atoms_like_it_with_itself": 1, "bond_lengths_ang": {"H": [1.09, 1.09, 1.09], "C": [1.53]}, "height_over_the_clean_face's_outermost_heavy_atom_ang": 3.4, "binding_energy_eV": {"r²SCAN": 289.24, "HSE06": 289.25, "PBEsol": 289.26}, "shifts": [{"from": "free ZnEt2's C bonded to 3 H and C", "eV": {"r²SCAN": -1.12, "HSE06": -1.12, "PBEsol": -1.15}, "initial-state_part_in_r²SCAN_eV": 0.27, "final-state_part_in_r²SCAN_eV": -1.39}], "in_r²SCAN": {"bader_charge_without_and_with_the_hole_e": [0.04, -1.07], "species'_gain_of_bader_electrons_with_the_hole": 0.24, "correction_for_the_hole's_images_already_included_eV": 3.07}}, {"line": "Si 2p3/2", "atom": "Si4", "which_is": "surface Si bonded to 2 Si and Ge, and to Zn of the species", "atoms_like_it_with_itself": 1, "bond_lengths_ang": {"Si": [2.36, 2.37], "Ge": [2.47], "species Zn": [2.33]}, "height_over_the_clean_face's_outermost_heavy_atom_ang": 0.0, "binding_energy_eV": {"r²SCAN": 103.72, "HSE06": 103.77, "PBEsol": 103.88}, "shifts": [{"from": "the substrate's own line", "eV": {"r²SCAN": -0.23, "HSE06": -0.23, "PBEsol": -0.2}, "initial-state_part_in_r²SCAN_eV": -0.34, "final-state_part_in_r²SCAN_eV": 0.11}], "in_r²SCAN": {"bader_charge_without_and_with_the_hole_e": [0.09, -1.09], "correction_for_the_hole's_images_already_included_eV": 2.41}}], "agreement_of_the_functionals": {"shifts_whose_sign_they_agree_on": 4, "shifts_whose_sign_they_disagree_on": 0, "their_mean_span": "0.04 eV, or 5% of the shifts' mean size"}, "clean_face's_top_atoms'_binding_energies_in_r²SCAN_eV": ["Si bonded to H and 3 Ge, 0.0 Å deep: 104.17", "Si bonded to H, Si and 2 Ge, 0.1 Å deep: 104.14", "Si bonded to H, 2 Si and Ge, 0.1 Å deep: 104.13", "Si bonded to Si and 3 Ge, 1.3 Å deep: 103.95"], "structure": {"about": "In Å, with z along the outward normal. The atoms with lines are numbered, and the rest of the species and the slab's nearest atoms follow.", "cell_ang": [[11.067, 0.0, 0.0], [0.0, 11.067, 0.0], [0.0, 0.0, 24.0]], "atoms": ["Zn1 0.00 0.00 0.00", "C2 -0.43 1.02 1.59", "C3 -0.11 2.52 1.44", "Si4 0.54 -1.01 -2.03", "H -0.37 3.08 2.34", "H 0.95 2.69 1.23", "H -0.67 2.97 0.61", "H -1.49 0.88 1.81", "H 0.12 0.60 2.43", "Si -1.22 -2.01 -3.24", "Si 1.51 0.71 -3.35", "Ge 2.31 -2.73 -2.02", "H -2.84 2.41 -0.54", "H -0.14 5.12 -0.62", "H 2.85 1.94 -0.58", "H 2.73 -3.09 -0.58"]}, "run_times": ["the ground state of a slab in VASP, in PBEsol and then r²SCAN, with its answer to a field (87 atoms): 1,109 s on 16 vCPUs (AMD EPYC).", "the ground state of a slab in VASP, in PBEsol and then r²SCAN and then HSE06 (87 atoms): 1,191 s on 16 vCPUs (AMD EPYC).", "a core hole of a slab in VASP, in PBEsol and then r²SCAN, 4 runs (87 atoms): 461 to 476 s each on 16 vCPUs (AMD EPYC, Intel Xeon).", "a core hole of a slab in VASP, in PBEsol and then r²SCAN and then HSE06, 4 runs (87 atoms): 821 to 1,143 s each on 16 vCPUs (AMD EPYC)."]}